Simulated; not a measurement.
{"formula": "AgHg2InTe4", "space_group": "I-42m", "property": "lattice thermal conductivity", "of": {"temperature_K": 300}, "method": {"name": "the phonons' Boltzmann equation with three-phonon, four-phonon and isotope scattering but none by electrons, and wave-like tunnelling between branches, on forces from r²SCAN+rVV10", "program": "The DFT code, phono3py 4.13 and FourPhonon 1.3, with our own scripts for the force constants", "known_error": "In our test of r²SCAN near 300 K on 7 crystals with such strongly damped phonons, it was typically a factor of 1.4 from the measured value, and mostly too low. None of those was a metal or a magnet, or held hydrogen."}, "notes": ["The crystal is taken as perfectly ordered, and any mixing of its elements on one kind of site, as in a solid solution, would usually lower the conductivity, and greatly if their masses differ widely.", "The conductivity is a mean over directions, for the perfect lattice as it is at 0 K, whether or not that survives to this temperature.", "The force constants were fitted to the forces in 140 randomly displaced supercells, without the long-range forces of Born charges, which need a gap.", "The strongest bonds set the cubic forces' share, which says little of a loosely held atom.", "The carriers' medians are weighted by the heat that each mode carries, and that of the free path needn't be the product of the other two. These medians follow whichever modes still carry the heat, so more scattering can raise them.", "Branches are counted from the lowest at each wavevector.", "The phonons' mesh has 1,210 wavevectors, and a listed mode's share of the heat is that of all its equivalent wavevectors together. The modes nearest Γ also stand for the longer waves that the mesh misses, so their shares, and those of the lowest frequencies, depend on the mesh. The four-phonon rates are sampled at random, so the lifetime and share of a mode that is scattered mostly that way can be far off.", "Tunnelling between branches is in the conductivity, and is left out of the shares of the heat and of the medians.", "The grains' walls are taken to scatter every phonon. The values by axis within one grain have the bulk crystal's tunnelling.", "The heat capacity and the diffusivity too are the vibrations' alone.", "The supercells' electrons are smeared by 0.2 eV, which weakens any anomaly that comes from the Fermi surface.", "Wavevectors q are in the reciprocal axes of the conventional cell.", "The values leave out spin–orbit coupling.", "The remaining notes are on the crystal's structure and ground state.", "r²SCAN+rVV10 puts Cu's and Ag's filled d levels too high, so such a compound's gap is typically 0.6 to 1.1 eV too narrow, and can close."], "caution": "Some of these results are doubtful; see the notes after them.", "structure": {"cell": {"a": 6.5, "c": 12.903}, "sites": [["Ag", "2a", 0, 0, 0], ["Hg", "4d", 0, 0.5, 0.25], ["In", "2b", 0, 0, 0.5], ["Te", "8i", 0.2475, 0.2475, 0.1223]], "relaxed_in": "r²SCAN+rVV10", "starting_structure": "a calculated one, made by putting other elements into a structure from the Materials Project or the Crystallography Open Database and relaxing it with the learned potential PET-OMat"}, "values": {"conductivity_W_per_m_K": 0.64, "conductivity_by_axis_W_per_m_K": {"a": 0.68, "b": 0.68, "c": 0.55}, "isotopically_pure_conductivity_W_per_m_K": 0.64, "conductivity_in_100_nm_grains_W_per_m_K": 0.49, "conductivity_by_axis_within_one_100_nm_grain_W_per_m_K": {"a": 0.53, "b": 0.53, "c": 0.4}, "frequency_below_which_heat_is_carried_in_100_nm_grains_cm-1": {"50%": 27, "90%": 78}, "percent_of_heat_by_the_lowest_three_branches_in_100_nm_grains": 46, "lattice_thermal_diffusivity_mm2_per_s": 0.54, "isochoric_heat_capacity_MJ_per_m3_K": 1.19, "heat_carriers": {"median_free_path_nm": 12, "median_speed_km_per_s": 1.4, "median_lifetime_ps": 8.7, "percent_of_heat_capacity_that_carries_half_the_heat": 1.1}, "frequency_below_which_heat_is_carried_cm-1": {"50%": 19, "90%": 75}, "percent_of_heat_by_frequency_cm-1": {"0 to 10": 23, "10 to 20": 29, "20 to 30": 10, "30 to 40": 6, "40 to 50": 3, "50 to 60": 8, "60 to 70": 7, "70 to 80": 7, "80 to 90": 5, "over 90": 2}, "percent_of_heat_by_branch": {"1": 27, "2": 24, "3": 7, "4": 1, "5": 2, "6": 3, "7 to 24": 35}, "modes_that_carry_the_most_heat": [{"branch": 2, "at": "q = (1/11, 0, 0)", "equivalent_wavevectors": 4, "frequency_cm-1": 8, "speed_km_per_s": 1.5, "lifetime_ps": 140, "percent_of_heat": 4.8}, {"branch": 1, "at": "q = (1/11, 0, 0)", "equivalent_wavevectors": 4, "frequency_cm-1": 7, "speed_km_per_s": 1.5, "lifetime_ps": 130, "percent_of_heat": 4.7}, {"branch": 1, "at": "q = (1/11, 0, 1/5)", "equivalent_wavevectors": 8, "frequency_cm-1": 7, "speed_km_per_s": 0.98, "lifetime_ps": 130, "percent_of_heat": 3.6}, {"branch": 2, "at": "q = (1/11, 1/11, 0)", "equivalent_wavevectors": 4, "frequency_cm-1": 10, "speed_km_per_s": 1.5, "lifetime_ps": 93, "percent_of_heat": 3.0}, {"branch": 2, "at": "q = (1/11, 0, 1/5)", "equivalent_wavevectors": 8, "frequency_cm-1": 11, "speed_km_per_s": 1.4, "lifetime_ps": 48, "percent_of_heat": 2.8}, {"branch": 1, "at": "q = (1/11, 1/11, 1/5)", "equivalent_wavevectors": 8, "frequency_cm-1": 9, "speed_km_per_s": 1.1, "lifetime_ps": 89, "percent_of_heat": 2.7}, {"branch": 1, "at": "q = (0, 0, 1/5)", "equivalent_wavevectors": 2, "frequency_cm-1": 8, "speed_km_per_s": 1.5, "lifetime_ps": 120, "percent_of_heat": 2.4}, {"branch": 2, "at": "q = (0, 0, 1/5)", "equivalent_wavevectors": 2, "frequency_cm-1": 8, "speed_km_per_s": 1.5, "lifetime_ps": 120, "percent_of_heat": 2.4}], "heat_capacity_weighted_anharmonic_linewidth_percent_of_frequency": 5.7, "that_linewidth_without_four_phonon_scattering_percent": 3.3, "cubic_forces_at_classical_thermal_displacements_percent_of_harmonic": 26, "four_phonon_percent_of_heat_carrying_phonons_scattering": 41, "tunnelling_percent_of_conductivity": 12}, "ground_state": {"method": "r²SCAN+rVV10", "program": "dft", "energy_above_hull_meV_per_atom": 1, "magnetic_order": "none"}, "notes_on_the_results": {"notes": ["In r²SCAN+rVV10 the crystal has no gap, or one of under 0.1 eV. Heat that electrons carry, which is most of a good metal's, is left out, and so is their scattering of phonons. In our test, InAs, InSb and black phosphorus, whose calculated gaps are under 0.1 eV, came within 13% of their measured conductivities. Cu, TiC and θ-TaN came within 15% of the lattice's part in published calculations that have that scattering, but W was 4 times as high. Al was about 2 to 3.5 times as high as published even without it. TiN, HfN, TaC and NbC, which were checked for their high values, were 4 to 9 times as high as published lattice parts.", "The conductivity would be 127% higher without four-phonon scattering, and 1% lower in the relaxation-time approximation. The rise without four-phonon scattering is more than those collisions' share suggests, partly since it rests on modes with little other scattering, which are sampled coarsely.", "Our own correction for the longest sound waves, which phono3py's mesh samples poorly, gives 11% of the conductivity.", "Tunnelling isn't calculated again for the mean values without four-phonon scattering, with one isotope of each element and in grains, but is held at 0.08 W/(m K).", "By the fitted force constants, the lowest optical mode at Γ is 19 cm⁻¹, moving the atoms mostly perpendicular to c, with 38% of its kinetic energy on Hg, 32% on Te and 25% on Ag; and the lowest mode of the waves that double the cell, at the zone-boundary point q = (0, 0, 1), is 12 cm⁻¹, with 77% of its kinetic energy on Hg and 23% on Te. Under 40 cm⁻¹ the fit can be off by tens of cm⁻¹, and can hide a weak instability.", "At 300 K its phonons are strongly damped. Heat then also shifts their frequencies, which is left out, and can change the value by a third or more.", "A separate calculation of its harmonic spectrum, by frozen waves, found no imaginary mode at its own wavevectors."]}, "run_times": {"this_property": ["Drawing of randomly displaced supercells: 1 s on 4 vCPUs (AMD EPYC).", "r²SCAN+rVV10 single point, 144 runs: from 11 s (24 atoms, 18 k-points) to 80 s (40 atoms, 60 k-points) on 16 vCPUs, summing to 63 min.", "phono3py and FourPhonon, phonon Boltzmann transport with three-phonon scattering and randomly sampled four-phonon processes, after a fit of force constants to given forces (8 atoms, 1,210 three-phonon q-points): 2.9 min on 16 vCPUs (AMD EPYC).", "Together these used 18 vCPU-hours."]}}